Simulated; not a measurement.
{"material": "amorphous SiO₂/largely crystalline HfO₂ with an oxide layer of 75% Y and 25% La", "family": "dipole layers between amorphous silica and largely crystalline hafnia", "design": {"dopant": "Y", "codopant": "La", "share": 25}, "added_cations_1e14_per_cm2": {"La": 1.81, "Y": 5.44}, "method": "Learned potentials made this structure. NEP89 quenched the two films, and PET-MAD relaxed them, and then, with every mass set to 25 u, melted the middle of the stack at 5000 K, held it at 3200 K for 4.5 ps, cooled it to 1400 K in 9 ps and then to 100 K, and relaxed it. r²SCAN at 500 eV (PAW, Γ point, dipole correction) then relaxed it for up to 12 steps, towards 0.12 eV/Å. Atoms tagged 0 stayed where the potentials put them, and those tagged 2 moved as one body. The undoped stacks' and crystalline oxides' values were calculated beforehand in the DFT code, with the same PAW files. A threshold shift is the vacuum step of a blank, which is the same stack with a layer of HfO₂, less this stack's.", "check_against_measurements": "This method missed its check: for six elements, differences between mean shifts were 0.32 V off, where 0.25 was allowed and predicting no change gives 0.44. That supports a large change's direction, and not its size. The other quantities are unchecked. Measured with Y alone, in other stacks: −0.14 V for 0.1 nm of its oxide, and −0.22 V for 0.7 nm (Zheng et al., IEEE Transactions on Electron Devices, 2022).", "limits": "There is no silicon channel, gate metal or fixed charge, and the layer was put at the interface by hand. The potentials have no explicit long-range electrostatics. PET-MAD's energies favour large dipoles more than r²SCAN's do, so it probably exaggerates differences between layers. The slab's free faces can set its gap. The melt's height is fixed by an assumed volume for each oxide, which the added thickness mostly repeats.", "note": "This is one small glass. Its step scatters from glass to glass by 0.6 to 1.2 V, depending on the layer, so only the mean of many is a prediction. A state's shares are as the DFT code divides it among the atoms, and another division would give other shares.", "zero_of_the_shifts": "The blank only adds HfO₂ to HfO₂, which should shift nothing, yet its vacuum step lies 0.26 ± 0.05 V from that of the stack with no layer, for an unknown cause. So the zero of these shifts is unsure by about that much, and those from the blank were mostly more negative than the measured ones.", "threshold_shift_of_all_cells_V": {"mean": -0.357, "standard_error": 0.072, "cells": 128, "mean_from_the_stack_with_no_layer": -0.092}, "r2SCAN": {"vacuum_step_hafnia_less_silica_eV": -1.563, "slab_gap_eV": 4.355, "highest_filled_state_shares": {"Si": 0.03, "O": 0.95, "Hf": 0.0, "Y": 0.01, "La": 0.01}, "lowest_empty_state_shares": {"Si": 0.0, "O": 0.4, "Hf": 0.6, "Y": 0.0, "La": 0.0}, "threshold_shift_V": 0.942, "largest_force_left_eV_per_angstrom": 0.464, "dopants": {"La": {"effective_coordination_number": 4.72, "oxygen_bond_angstrom": 2.364, "share_of_its_oxygens_on_Si": 0.8, "share_of_its_oxygens_on_Hf": 0.3}, "Y": {"effective_coordination_number": 4.85, "oxygen_bond_angstrom": 2.223, "share_of_its_oxygens_on_Si": 0.67, "share_of_its_oxygens_on_Hf": 0.42}}, "Si_O_Si_bridges": 39, "oxygens_on_one_Si": 19, "O_O_bonds": 0}, "structure_from_the_learned_potentials": {"cell_angstrom": [10.5, 10.5, 30.0], "elements": "Si O O Si Si O O O O Si O O O Si O Si O Si O O O O Si O Si Si Si Si O O Si O O O Si Si Si Si O O O O Si O O O Si O O O O O O O O Si O O O O O O O O O Si O Si O Si O Si O O O Hf O O Hf O Hf Hf Hf O O Hf Hf O Hf O O O Hf O Hf O O O O O Hf Hf O O Hf O Hf O O O O O O Hf Hf O O Hf O O O O O Hf O Hf O O O Hf O Hf O O O Hf Hf O O Hf O O O O Y O La O O O O La Y O Y O Y O O Y O O O Y", "tags": "01111010111010101101110001110011001101001000010100111111110111100010000121221121212121122221121111212221221111211112212212112222221221121211212111111111111111111111", "positions_angstrom": [[6.169, 8.598, 8.879], [2.485, 10.142, 16.468], [9.908, 2.962, 10.434], [6.484, 8.485, 14.0], [8.996, 6.944, 10.316], [3.147, 6.063, 7.12], [2.926, 2.65, 9.976], [7.966, 6.501, 6.376], [5.232, 8.226, 10.137], [7.786, 8.464, 17.222], [9.133, 8.431, 11.012], [3.481, 0.656, 8.539], [3.521, 4.758, 14.429], [1.668, 5.991, 7.81], [6.311, 7.707, 12.546], [1.436, 3.488, 6.51], [0.508, 8.757, 15.44], [2.109, 1.274, 13.322], [7.749, 8.847, 9.07], [0.799, 4.492, 14.883], [5.077, 1.277, 10.574], [2.315, 7.009, 11.789], [9.06, 3.06, 6.856], [9.16, 4.525, 7.501], [2.323, 1.757, 8.727], [0.297, 3.422, 11.754], [4.745, 4.15, 13.468], [1.392, 6.126, 10.842], [2.502, 4.258, 5.497], [5.231, 5.897, 5.72], [8.252, 9.684, 10.459], [10.283, 6.247, 10.97], [0.892, 1.212, 9.249], [1.892, 6.64, 9.289], [6.867, 6.173, 12.289], [10.03, 3.452, 14.628], [6.396, 6.218, 6.863], [2.253, 4.802, 15.52], [6.425, 4.864, 7.801], [9.197, 1.808, 7.89], [5.882, 7.329, 15.031], [5.918, 7.503, 7.719], [6.14, 3.351, 7.224], [2.119, 2.193, 7.175], [5.834, 2.175, 8.293], [3.17, 0.747, 12.106], [3.899, 4.96, 6.147], [5.45, 5.312, 12.527], [10.445, 3.09, 5.916], [4.702, 3.563, 6.475], [2.104, 6.296, 16.192], [2.973, 1.87, 14.518], [1.419, 4.524, 11.303], [9.77, 3.681, 12.998], [5.845, 3.348, 14.353], [3.758, 2.019, 11.216], [4.254, 3.085, 12.304], [7.265, 10.31, 11.562], [7.493, 2.953, 6.341], [2.477, 3.856, 16.833], [1.352, 10.421, 13.85], [9.135, 0.452, 10.019], [1.192, 2.187, 12.36], [9.209, 6.753, 8.707], [0.376, 6.528, 6.889], [5.028, 0.92, 8.958], [7.608, 6.2, 10.826], [9.854, 1.72, 9.372], [5.696, 10.062, 8.458], [9.309, 6.097, 7.259], [1.32, 4.409, 7.87], [1.933, 9.437, 15.072], [7.452, 10.08, 22.685], [7.469, 5.68, 18.947], [2.198, 2.344, 24.45], [5.702, 3.715, 22.975], [6.002, 4.466, 16.945], [7.654, 1.208, 14.72], [3.954, 6.299, 24.078], [9.364, 8.731, 20.855], [2.202, 3.714, 22.977], [5.482, 10.31, 18.61], [9.201, 8.966, 22.978], [7.447, 0.38, 18.925], [5.705, 5.154, 24.501], [7.381, 1.95, 20.352], [0.446, 7.237, 20.378], [7.451, 7.554, 22.494], [0.454, 6.301, 24.078], [0.449, 7.553, 22.493], [9.202, 7.595, 24.451], [5.754, 8.608, 20.68], [2.114, 9.944, 19.197], [5.704, 10.404, 24.501], [2.189, 4.6, 18.966], [2.151, 0.88, 20.705], [9.247, 6.122, 20.672], [9.168, 3.432, 20.869], [2.199, 7.594, 24.453], [7.96, 8.92, 14.382], [2.201, 8.965, 22.979], [7.454, 6.3, 24.077], [3.947, 7.553, 22.494], [5.455, 1.15, 17.07], [0.452, 1.051, 24.075], [0.452, 10.078, 22.687], [0.44, 2.022, 20.4], [5.609, 6.095, 20.54], [0.448, 0.583, 18.83], [8.409, 7.106, 16.564], [0.448, 2.302, 22.491], [2.186, 8.675, 20.801], [0.296, 5.845, 18.617], [9.18, 4.602, 19.266], [7.372, 7.163, 20.435], [9.202, 10.404, 24.501], [3.946, 2.302, 22.492], [5.648, 4.667, 18.945], [0.454, 4.83, 22.688], [2.203, 10.403, 24.502], [2.19, 3.473, 20.774], [5.699, 2.345, 24.446], [3.916, 3.387, 18.869], [4.012, 7.341, 20.287], [2.205, 5.152, 24.503], [3.952, 1.051, 24.076], [9.199, 2.345, 24.447], [3.952, 4.829, 22.688], [5.7, 7.595, 24.449], [9.202, 3.716, 22.975], [8.78, 3.952, 15.589], [7.453, 1.052, 24.074], [3.951, 10.078, 22.688], [9.192, 0.944, 20.638], [2.204, 6.15, 20.356], [5.702, 8.966, 22.977], [3.873, 2.078, 20.408], [7.448, 2.305, 22.491], [5.542, 0.91, 20.377], [9.258, 9.962, 19.212], [9.203, 5.154, 24.501], [8.035, 8.237, 18.839], [7.453, 4.831, 22.685], [3.868, 8.75, 18.728], [7.262, 5.584, 15.425], [4.015, 5.99, 18.564], [3.988, 8.482, 11.952], [0.546, 8.493, 18.705], [7.664, 3.115, 18.701], [7.87, 5.778, 13.44], [3.576, 0.787, 18.71], [4.119, 7.614, 16.474], [6.362, 1.043, 13.072], [5.447, 9.729, 13.779], [7.045, 2.512, 16.359], [10.395, 1.937, 15.003], [0.145, 7.206, 16.844], [8.892, 9.664, 17.026], [3.078, 8.469, 14.529], [3.367, 1.768, 16.641], [0.435, 3.391, 18.908], [6.21, 8.855, 17.222], [5.757, 3.411, 20.734], [9.435, 10.423, 14.918]]}, "structure_after_r2SCAN": {"cell_angstrom": [10.5, 10.5, 30.0], "elements": "Si O O Si Si O O O O Si O O O Si O Si O Si O O O O Si O Si Si Si Si O O Si O O O Si Si Si Si O O O O Si O O O Si O O O O O O O O Si O O O O O O O O O Si O Si O Si O Si O O O Hf O O Hf O Hf Hf Hf O O Hf Hf O Hf O O O Hf O Hf O O O O O Hf Hf O O Hf O Hf O O O O O O Hf Hf O O Hf O O O O O Hf O Hf O O O Hf O Hf O O O Hf Hf O O Hf O O O O Y O La O O O O La Y O Y O Y O O Y O O O Y", "tags": "01111010111010101101110001110011001101001000010100111111110111100010000121221121212121122221121111212221221111211112212212112222221221121211212111111111111111111111", "positions_angstrom": [[6.169, 8.598, 8.879], [2.639, 10.081, 16.305], [9.902, 2.992, 10.385], [6.558, 8.46, 13.979], [9.053, 6.957, 10.302], [3.147, 6.063, 7.12], [2.959, 2.704, 9.888], [7.966, 6.501, 6.376], [5.26, 8.202, 10.134], [7.989, 8.525, 16.554], [9.203, 8.455, 10.974], [3.481, 0.656, 8.539], [3.689, 4.809, 14.233], [1.668, 5.991, 7.81], [6.594, 7.787, 12.5], [1.436, 3.488, 6.51], [0.623, 8.745, 15.192], [2.201, 1.341, 13.211], [7.749, 8.847, 9.07], [0.948, 4.51, 14.703], [5.136, 1.328, 10.547], [2.358, 6.982, 11.77], [9.06, 3.06, 6.856], [9.16, 4.525, 7.501], [2.323, 1.757, 8.727], [0.331, 3.43, 11.673], [4.867, 4.2, 13.248], [1.42, 6.119, 10.826], [2.502, 4.258, 5.497], [5.231, 5.897, 5.72], [8.274, 9.676, 10.43], [10.322, 6.263, 10.988], [0.892, 1.212, 9.249], [1.892, 6.64, 9.289], [6.979, 6.203, 12.217], [10.18, 3.46, 14.532], [6.396, 6.218, 6.863], [2.428, 4.802, 15.285], [6.425, 4.864, 7.801], [9.197, 1.808, 7.89], [5.965, 7.186, 14.844], [5.918, 7.503, 7.719], [6.14, 3.351, 7.224], [2.119, 2.193, 7.175], [5.834, 2.175, 8.293], [3.266, 0.82, 12.022], [3.899, 4.96, 6.147], [5.518, 5.434, 12.377], [10.445, 3.09, 5.916], [4.702, 3.563, 6.475], [2.292, 6.288, 15.937], [3.072, 1.953, 14.381], [1.459, 4.516, 11.23], [9.837, 3.677, 12.933], [5.957, 3.278, 13.997], [3.804, 2.094, 11.119], [4.208, 3.269, 12.087], [7.29, 10.281, 11.543], [7.493, 2.953, 6.341], [2.683, 3.85, 16.568], [1.481, 10.467, 13.717], [9.149, 0.458, 10.028], [1.221, 2.173, 12.243], [9.209, 6.753, 8.707], [0.376, 6.528, 6.889], [5.028, 0.92, 8.958], [7.664, 6.218, 10.747], [9.854, 1.72, 9.372], [5.696, 10.062, 8.458], [9.309, 6.097, 7.259], [1.32, 4.409, 7.87], [2.047, 9.439, 14.907], [7.705, 10.018, 22.266], [7.696, 5.61, 18.473], [2.452, 2.282, 24.031], [5.956, 3.654, 22.556], [6.176, 4.149, 16.668], [7.866, 1.186, 14.413], [4.207, 6.237, 23.659], [9.548, 8.631, 20.422], [2.455, 3.652, 22.558], [5.746, 10.156, 18.352], [9.455, 8.904, 22.559], [7.677, 0.364, 18.538], [5.958, 5.092, 24.082], [7.648, 1.87, 19.991], [0.692, 7.182, 19.966], [7.704, 7.492, 22.074], [0.707, 6.239, 23.659], [0.702, 7.491, 22.074], [9.455, 7.533, 24.032], [6.019, 8.614, 20.204], [2.322, 9.879, 18.754], [5.957, 10.342, 24.082], [2.416, 4.539, 18.616], [2.373, 0.811, 20.291], [9.471, 6.054, 20.241], [9.429, 3.365, 20.47], [2.452, 7.532, 24.034], [7.951, 8.831, 14.701], [2.454, 8.903, 22.56], [7.707, 6.238, 23.658], [4.2, 7.491, 22.075], [5.717, 1.035, 16.747], [0.705, 0.989, 23.656], [0.705, 10.016, 22.268], [0.664, 1.941, 19.99], [5.903, 6.087, 20.147], [0.667, 0.529, 18.424], [8.64, 7.031, 16.188], [0.701, 2.24, 22.072], [2.388, 8.62, 20.393], [0.563, 5.768, 18.265], [9.427, 4.53, 18.858], [7.68, 7.165, 19.926], [9.455, 10.342, 24.082], [4.199, 2.24, 22.073], [5.875, 4.588, 18.628], [0.707, 4.768, 22.269], [2.456, 10.341, 24.083], [2.441, 3.404, 20.386], [5.953, 2.284, 24.028], [4.15, 3.263, 18.485], [4.256, 7.255, 19.912], [2.458, 5.09, 24.084], [4.206, 0.99, 23.657], [9.452, 2.284, 24.028], [4.206, 4.767, 22.269], [5.953, 7.533, 24.03], [9.456, 3.654, 22.556], [8.992, 3.952, 15.55], [7.706, 0.99, 23.655], [4.205, 10.016, 22.269], [9.436, 0.85, 20.255], [2.456, 6.098, 19.992], [5.955, 8.904, 22.558], [4.102, 1.969, 20.026], [7.701, 2.243, 22.072], [5.808, 0.864, 20.065], [9.475, 9.891, 18.769], [9.456, 5.092, 24.082], [8.28, 8.223, 18.304], [7.706, 4.769, 22.266], [4.073, 8.646, 18.391], [7.38, 5.457, 15.319], [4.263, 5.89, 18.216], [4.064, 8.406, 11.964], [0.761, 8.419, 18.294], [7.978, 3.029, 18.363], [7.962, 5.668, 13.33], [3.873, 0.664, 18.381], [4.24, 7.616, 16.233], [6.381, 1.1, 12.96], [5.582, 9.731, 13.79], [7.394, 2.297, 16.26], [10.535, 1.939, 14.899], [0.295, 7.075, 16.477], [9.095, 9.787, 16.648], [3.173, 8.491, 14.301], [3.716, 1.828, 16.446], [0.675, 3.317, 18.516], [6.39, 8.806, 16.899], [6.014, 3.37, 20.345], [9.639, 10.477, 14.588]]}, "run_times": ["melt and quench of 2 cells with the learned potential PET-MAD, 64 runs (164 atoms): 2,254 to 5,238 s each on 4 vCPUs (AMD EPYC, Intel Xeon).", "r²SCAN relaxation, 128 runs (164 atoms): 128 to 759 s each on 16 vCPUs (AMD EPYC, Intel Xeon).", "HSE06 single point, 4 runs (164 atoms): 476 to 512 s each on 16 vCPUs (AMD EPYC)."]}